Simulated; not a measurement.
{"formula": "Mo0.75Nb0.25Se2", "space_group": "P6_3/mmc", "property": "random alloy", "of": {"alloy": "Mo1-xNbxSe2", "x": 0.25}, "method": {"name": "r²SCAN+rVV10 on a special quasirandom cell of 60 atoms, at 0 K and without the entropy of mixing", "program": "The DFT code, and icet 4.0 for the arrangement", "known_error": "We have no test on such alloys, and in our tests on eight alloys of two metals, the mixing energy missed the measured or fitted one by 17 meV per atom on average, and by 48 in Cu–Au."}, "notes": ["In our tests on metals, r²SCAN made strong magnets' moments 14% too large on average, and gave moments to many that have no magnetic order, which can also shift a mixing energy.", "Without a U, r²SCAN's gap in a compound with moments on an open d shell can be several times too narrow, or missing.", "The distances are means over each shared site's 6 nearest atoms.", "The formation energy is relative to bcc Mo, bcc Nb and trigonal Se."], "structure": {"cell": {"a": 3.352, "c": 12.898}, "sites": [[{"Mo": 0.75, "Nb": 0.25}, "2c", "1/3", "2/3", 0.25], ["Se", "4f", "1/3", "2/3", 0.6219]], "relaxed_in": "r²SCAN+rVV10", "starting_structure": "one between the relaxed MoSe2 and NbSe2, both begun in the structure of MoSe2, which is a calculated one from the Materials Project"}, "values": {"mixing_energy_meV_per_atom": 8.3, "interaction_parameter_eV_per_shared_site": 0.132, "formation_energy_eV_per_atom": -0.81, "net_spin_moment_μB_per_atom": 0.0, "mean_sizes_of_spin_moments_in_atomic_spheres_μB": {"Nb": 0.05}, "density_g_per_cm3": 6.7, "volume_Å3_per_atom": 20.92, "volume_above_vegards_law_percent": -1.0, "mean_nearest_neighbour_distances_Å": {"Mo–Se": 2.53, "Nb–Se": 2.58}}, "ground_state": {"method": "r²SCAN+rVV10", "program": "dft", "energy_above_hull_meV_per_atom": 8}, "notes_on_the_results": {"notes": ["The cell has no gap in r²SCAN+rVV10, so HSE06 wasn't run.", "By a learned potential, MoSe2 would distort in this structure and gain 1 meV per atom. Its energy and volume leave that out, while the alloy's cell was free to distort, so the mixing energy may be too low, and the departure from Vegard's law may be the distortion's.", "By a learned potential, NbSe2 would distort in this structure and gain 2 meV per atom. Its energy and volume leave that out, while the alloy's cell was free to distort, so the mixing energy may be too low, and the departure from Vegard's law may be the distortion's.", "The mixing energy takes the end members on the cell's own k-points, and would be 8.2 meV per atom with them on their usual meshes. In our tests on small cells of metals, the k-points left errors of up to 4 meV per atom in the mixing energy.", "The cell's spins were started in the ferromagnetic order that was found for NbSe2. No other start was tried, so a lower state may exist, and a real alloy's spins may be disordered. The mixing energy is taken from each end member's own lowest state, which for MoSe2 has no moments.", "Of its spins, 1 of the 2 on Mo ended against the net moment, and none had turned over.", "The structure is the supercell's average, in MoSe2's symmetry, and the atoms lie up to 0.10 Å from its sites. A learned potential took the relaxation's first steps, and DFT finished it."]}, "run_times": {"this_property": ["r²SCAN+rVV10 single point, 7 runs (6 atoms): from 8 s (300 k-points, light settings) to 19 s (98 k-points, spin-polarised) on 4 vCPUs, summing to 1.7 min.", "r²SCAN+rVV10 single point, 8 runs: from 5 s (12 atoms, 200 k-points, spin-polarised, light settings) to 54 s (6 atoms, 900 k-points, spin-polarised) on 16 vCPUs (AMD EPYC), summing to 2.7 min.", "r²SCAN+rVV10 single point (60 atoms, 90 k-points, spin-polarised): 6.0 min on 32 vCPUs (AMD EPYC).", "r²SCAN+rVV10 relaxation, 3 runs (6 atoms): from 19 s (98 k-points, 2 steps) to 40 s (98 k-points, 7 steps) on 4 vCPUs (Intel Xeon), summing to 85 s.", "r²SCAN+rVV10 relaxation, 8 runs (spin-polarised): from 9 s (6 atoms, 363 k-points, 7 steps) to 14 min (60 atoms, 32 k-points, 5 steps) on 16 vCPUs (AMD EPYC), summing to 28 min.", "r²SCAN+rVV10 single point with band energies, 3 runs (6 atoms, 300 k-points): from 7 s (bands at 20 k-points) to 29 s (bands at 97 k-points) on 4 vCPUs (Intel Xeon), summing to 46 s.", "r²SCAN+rVV10 single point with band energies, 2 runs (6 atoms, 768 k-points, spin-polarised): 10 s (bands at 29 k-points) and 15 s (bands at 144 k-points) on 16 vCPUs (AMD EPYC).", "The learned potential PET-MAD, first guess at the structure, which DFT may not use (6 atoms): 9 s on 4 vCPUs (AMD EPYC).", "The learned potential PET-OMat, relaxations of the shaken end members, with the choice of their supercell (60 atoms): 2.9 min on 4 vCPUs (AMD EPYC).", "icet and the learned potential PET-OMat, search for a special quasirandom structure, and its relaxation to start DFT from (60 atoms): 1.7 min on 4 vCPUs (AMD EPYC).", "r²SCAN+rVV10 relaxation, unconverged (60 atoms, 32 k-points, spin-polarised, 6 steps): 24 min on 16 vCPUs (AMD EPYC).", "Together these used 18 vCPU-hours.", "Its runs, timed or not, include those on its pure end members."]}}